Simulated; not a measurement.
{"formula": "LaZn3Ga4", "space_group": "P4/mmm", "property": "electric field gradients and quadrupole couplings", "method": {"name": "r²SCAN", "program": "dft", "known_error": "In our tests on 74 crystals, 83 quadrupole couplings of various elements lay typically 10% from the measured ones, and within 25% four times in five, though small ones can be far off."}, "notes": ["The gradients are for atoms at rest. Vzz is the tensor's principal value of largest size. A coupling is the size of eQVzz/h, for the isotope's tabulated quadrupole moment Q (Stone, IAEA, INDC(NDS)-0833, 2021). A site's number counts its element's sites in the structure's order."], "caution": "Some of these results are doubtful; see the notes after them.", "values": {"sites": {"La": {"Vzz_1e21_V_per_m2": 4.92, "asymmetry": 0.0, "isotope": "139La", "quadrupole_coupling_size_MHz": 24.5, "highest_NQR_line_MHz": 5.26}, "Zn1": {"Vzz_1e21_V_per_m2": 1.08, "asymmetry": 0.0, "isotope": "67Zn", "quadrupole_coupling_size_MHz": 3.2, "highest_NQR_line_MHz": 0.959}, "Zn2": {"Vzz_1e21_V_per_m2": -2.89, "asymmetry": 0.0, "isotope": "67Zn", "quadrupole_coupling_size_MHz": 8.51, "highest_NQR_line_MHz": 2.55}, "Ga": {"Vzz_1e21_V_per_m2": -4.75, "asymmetry": 0.0, "Vzz_axis": "along c (towards a neighbouring Ga)", "isotope": "69Ga", "quadrupole_coupling_size_MHz": 19.6, "highest_NQR_line_MHz": 9.82}}}, "structure": {"cell": {"a": 4.38, "c": 7.814}, "sites": [["La", "1a", 0, 0, 0], ["Zn", "1b", 0, 0, 0.5], ["Zn", "2h", 0.5, 0.5, 0.154], ["Ga", "4i", 0, 0.5, 0.325]], "relaxed_in": "r²SCAN", "starting_structure": "a calculated one from the Alexandria database"}, "ground_state": {"method": "r²SCAN", "program": "dft", "energy_above_hull_meV_per_atom": 22, "magnetic_order": "none"}, "notes_on_the_results": {"notes": ["By Löwdin's projections, Ga's p orbital along the axis of Vzz holds 0.89 electrons, and the two across it 0.79 each on average. These counts move charge from anions to cations, so they compare only between sites with like neighbours, and to about 0.03 electron. In our tests an imbalance of under 0.2 electron followed the gradient poorly.", "At La, Zn1 and Zn2, a coarser mesh of k-points may change the gradient by up to a quarter, or by 0.04 × 10²¹ V/m² where it is small."]}, "run_times": {"this_property": ["r²SCAN single point with electric field gradients (8 atoms, 2,700 k-points): 16 s on 16 vCPUs (AMD EPYC).", "r²SCAN single point with electric field gradients (8 atoms, 1,210 k-points): 30 s on 4 vCPUs (AMD EPYC).", "r²SCAN single point (8 atoms, 576 k-points): 15 s on 4 vCPUs (AMD EPYC).", "Together these used 7.3 vCPU-minutes."]}}